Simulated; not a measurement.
{"formula": "AgSc(SO4)2", "space_group": "C2/m", "property": "Seebeck coefficient against doping and temperature", "of": {"carriers": "holes"}, "method": {"name": "Boltzmann equation at a constant relaxation time, on HSE06's bands with spin–orbit coupling, as our own script fitted them to its levels and r²SCAN's", "program": "The DFT code and BoltzTraP2 26.3.1", "known_error": "In our only tests with gaps over 1 eV in r²SCAN, on three oxides and TiCoSb, whose gaps reach 2.2 eV, it fell short of all 14 measured coefficients, typically by a third."}, "notes": ["BoltzTraP2 interpolated the bands from 207 k-points that symmetry leaves distinct, and misses further points near the edges by about 1 meV.", "Each mass is that of one parabolic band with as many holes and the same conductivity or Seebeck coefficient.", "The values without an axis are for grains of all orientations side by side. In so low a symmetry the axes are the conductivity's principal ones, which are found anew at each doping and temperature.", "While one sign of carrier conducts, the coefficient depends on how the relaxation time changes with energy, and not on its length. The second set of values has scattering in proportion to the density of states, which in doped crystals missed measurements by more, nearly always falling short, and sometimes had the wrong sign.", "The highest power factor is sought among the dopings of 10¹⁷ to 10²¹ per cm³ that give the coefficient the carriers' own sign, and leave the Fermi level within 0.5 eV of the gap.", "Doping only moves the Fermi level in the static crystal's bands, which is crude at 10²¹ per cm³. Phonon drag and polarons are left out, and whether the crystal can be so doped or so heated isn't calculated.", "The remaining notes are on the crystal's structure and ground state.", "r²SCAN puts Cu's and Ag's filled d levels too high, so such a compound's gap is typically 0.8 to 1.5 eV too narrow, and can close."], "values": {"net_doping_per_cm3": [1e+18, 1e+19, 1e+20, 1e+21], "seebeck_coefficient_microvolt_per_K": {"300 K": [732, 534, 337, 144], "600 K": [778, 579, 380, 179], "900 K": [792, 594, 395, 192]}, "seebeck_coefficient_with_scattering_by_density_of_states_microvolt_per_K": {"300 K": [676, 478, 283, 109], "600 K": [751, 553, 355, 158], "900 K": [779, 580, 382, 181]}, "seebeck_coefficient_by_axis_microvolt_per_K": {"best conducting": {"300 K": [724, 526, 328, 135], "600 K": [766, 568, 369, 166], "900 K": [781, 583, 384, 180]}, "second": {"300 K": [725, 526, 330, 140], "600 K": [777, 578, 380, 179], "900 K": [816, 618, 419, 215]}, "third": {"300 K": [775, 577, 378, 177], "600 K": [808, 610, 411, 208], "900 K": [793, 594, 396, 193]}}, "conductivity_over_relaxation_time_1e18_per_ohm_m_s": {"300 K": [0.006, 0.06, 0.59, 5.2], "600 K": [0.0039, 0.039, 0.38, 3.4], "900 K": [0.0027, 0.027, 0.27, 2.5]}, "conductivity_over_relaxation_time_by_axis_1e18_per_ohm_m_s": {"best conducting": {"300 K": [0.011, 0.11, 1.0, 8.9], "600 K": [0.0064, 0.064, 0.63, 5.5], "900 K": [0.0043, 0.043, 0.42, 3.7]}, "second": {"300 K": [0.0044, 0.044, 0.43, 3.7], "600 K": [0.0028, 0.028, 0.27, 2.4], "900 K": [0.002, 0.02, 0.2, 1.9]}, "third": {"300 K": [0.0028, 0.028, 0.29, 2.9], "600 K": [0.0024, 0.024, 0.24, 2.3], "900 K": [0.002, 0.02, 0.19, 1.8]}}, "fermi_level_below_the_valence_band_top_eV": {"300 K": [-0.16, -0.1, -0.04, 0.03], "600 K": [-0.38, -0.26, -0.14, -0.01], "900 K": [-0.61, -0.43, -0.26, -0.07]}, "conductivity_mass_in_electron_masses": {"300 K": [4.7, 4.7, 4.8, 5.4], "600 K": [7.3, 7.3, 7.4, 8.2], "900 K": [10, 10, 10, 11]}, "seebeck_mass_in_electron_masses": {"300 K": [6.4, 6.4, 6.3, 5.8], "600 K": [4.5, 4.5, 4.5, 4.0], "900 K": [3.4, 3.4, 3.3, 3.0]}, "highest_power_factor_over_relaxation_time_1e10_W_per_m_K2_s": {"300 K": 11, "600 K": 11, "900 K": 9.1}, "doping_at_that_power_factor_per_cm3": {"300 K": 6e+20, "600 K": 8e+20, "900 K": 9e+20}, "seebeck_coefficient_at_that_power_factor_microvolt_per_K": {"300 K": 182, "600 K": 200, "900 K": 202}, "gap_of_these_bands_eV": 5.21}, "structure": {"cell": {"a": 8.398, "b": 5.345, "c": 7.347, "beta": 92.75}, "sites": [["Ag", "2a", 0, 0, 0], ["Sc", "2c", 0, 0, 0.5], ["S", "4i", 0.3458, 0, 0.2738], ["O", "4i", 0.2309, 0, 0.4206], ["O", "4i", 0.2692, 0, 0.0933], ["O", "8j", 0.0507, 0.2745, 0.7004]], "relaxed_in": "r²SCAN", "starting_structure": "a calculated one from the Alexandria database"}, "ground_state": {"method": "r²SCAN", "program": "dft", "energy_above_hull_meV_per_atom": 15, "magnetic_order": "none"}, "notes_on_the_results": {"notes": ["The bands are r²SCAN's, corrected by a fit to HSE06's own levels at 54 k-points. Near the edges the fit misses a point that is left out of it by about 8 meV, on average.", "The bands have a gap of 5.21 eV, against a gap of 3.58 eV in r²SCAN with spin–orbit coupling.", "Within 0.3 eV of their top, the valence bands have maxima at the zone-boundary point k = (1, 0, −0.5) (one valley). Here k is in the reciprocal axes of the conventional cell. Near the conduction band's bottom the fit misses one of HSE06's own levels by 29 meV. Valleys with a barrier of under 15 meV between them count as one."]}, "run_times": {"this_property": ["r²SCAN+SOC single point with band energies, 5 runs (12 atoms, 63 k-points): from 9 s (bands at 11 k-points) to 18 s (bands at 72 k-points) on 16 vCPUs (AMD EPYC), summing to 68 s.", "Gaussian-process model of a hybrid's correction to the bands, 3 runs: 1 to 2 s each on 4 vCPUs (Intel Xeon), summing to 4 s.", "HSE06+SOC single point with band energies, 2 runs (12 atoms, 24 k-points, light settings): 64 s (bands at 19 k-points) and 66 s (bands at 24 k-points) on 16 vCPUs (AMD EPYC).", "BoltzTraP2, band interpolation and Boltzmann transport (12 atoms, 8 bands, 207 irreducible k-points): 5 s on 4 vCPUs (Intel Xeon).", "BoltzTraP2, band interpolation and search for valleys (12 atoms, 8 bands, 207 irreducible k-points): 2 s on 4 vCPUs (Intel Xeon).", "Together these used 54 vCPU-minutes."]}}